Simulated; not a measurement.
{"formula": "La5Ni6", "space_group": "Cmmm", "property": "orbital make-up of the electronic states", "method": {"name": "r²SCAN, with Löwdin's projections of the states", "program": "our DFT code", "known_error": "In our tests on 61 crystals, our DFT code and VASP agreed within 0.05 eV on a centre and 1 point on a share nine times in ten, but another choice of orbitals often changes a share by 10 to 60% of itself, and typically moves a centre by 0.1 eV, or by 0.3 for an early metal's d and 0.7 for a metal's p."}, "notes": ["Our DFT code projects the states on free atoms' orbitals, made orthogonal by Löwdin's method, and our own script averages over energy, so counts and shares are approximate.", "A shell's centre is the mean energy of the middle 80% of its filled states, over all its element's atoms, and its marks are the means around their 10% and 90% points. Its count includes its share of the bonds, so a formally empty shell has one too.", "Energies are from the Fermi level, and states are counted down to −12 eV, or −17 for La 5d. A shell may have gaps between its marks, so its centre is a mean and needn't be a level. Weight in a distant band can pull a mark far out, and the centre too.", "Densities of states are of both spins, and are converged to about 5%, except beside narrow peaks and in dips. Those at the Fermi level are averaged over about 0.1 eV, so beside a steep edge they take in its tail.", "The rest of the states lies in shells that aren't named, such as most elements' outer s, or in no orbital, as between the atoms. Most metals' empty p shells aren't projected on, so their neighbours' counts and shares take in part of that weight.", "The d shell of La is wide enough to take in part of the neighbours' states, so its weight in the filled states and at the Fermi level can be too high.", "The f shell of La is empty in the free atom, so its count is mixed in from other states, and its weight in the filled states and at the Fermi level depends much on the projection."], "structure": {"cell": {"a": 4.201, "b": 28.977, "c": 3.935}, "sites": [["La", "2a", 0, 0, 0], ["La", "4i", 0, 0.3894, 0], ["La", "4j", 0, 0.199, 0.5], ["Ni", "4i", 0, 0.277, 0], ["Ni", "4j", 0, 0.0856, 0.5], ["Ni", "4j", 0, 0.4594, 0.5]], "relaxed_in": "r²SCAN", "starting_structure": "a calculated one from the Alexandria database"}, "values": {"filled_shells": {"La 5d": {"electrons_per_atom": 2.3, "centre_eV": -2.09, "lower_mark_eV": -3.8, "upper_mark_eV": -0.3}, "La 4f": {"electrons_per_atom": 0.2, "centre_eV": -1.64, "lower_mark_eV": -2.9, "upper_mark_eV": -0.3}, "Ni 3d": {"electrons_per_atom": 8.9, "centre_eV": -1.85, "lower_mark_eV": -2.7, "upper_mark_eV": -1.0}}, "states_at_the_fermi_level_per_eV_per_atom": 0.88, "mean_states_per_eV_per_atom_in_ranges_from_the_fermi_level": {"−1.5 to 0 eV": 1.46, "−0.3 to 0 eV": 0.8, "0 to 0.3 eV": 0.94, "0 to 1.5 eV": 1.05}, "shares_at_the_fermi_level_percent": {"La 5d": 47, "Ni 3d": 30, "La 4f": 4, "the rest": 18}, "states_at_the_fermi_level_per_eV_per_atom_of_its_element": {"La 5d": 0.91, "La 4f": 0.082, "Ni 3d": 0.49}}, "ground_state": {"method": "r²SCAN", "program": "our DFT code", "energy_above_hull_meV_per_atom": 9, "magnetic_order": "none"}, "notes_on_the_results": {"notes": ["Within 1.5 eV of the Fermi level the density of states, per eV and atom and averaged over about 0.1 eV, is highest (3.13) at −1.25 eV. It stays above half of that from −2.78 to −0.98 eV, which reaches beyond those 1.5 eV. Within 1.5 eV of the Fermi level it is lowest (0.34) at −0.65 eV."]}, "run_times": {"this_property": ["Our DFT code, r²SCAN single point with density of states (11 atoms, 9×9×9 k-mesh, 4,352-point k-mesh for the density of states): 1.8 min on 16 vCPUs (AMD EPYC)."]}}